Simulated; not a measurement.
{"property": "adsorption energy", "adsorbate": "HfCp(NMe2)3", "adsorbate_name": "(cyclopentadienyl)tris(dimethylamido)hafnium", "adsorbate_formula": "C11H23HfN3", "surface": "θ-TaN(0001), with a full layer of NH in the places of the next N", "series": ["Adsorption of compounds of Hf on θ-TaN(0001), with a full layer of NH in the places of the next N, changing the ligands", "Adsorption of HfCp(NMe2)3 on NHx-ended nitrides, changing the nitride"], "definition": "The energy of the slab with one adsorbate, less those of the relaxed clean slab and the free adsorbate, so that a negative one means binding. It has no zero-point, thermal or spin–orbit term.", "method": "Plane-wave PAW DFT, with a dipole correction and Gaussian smearing of 0.2 eV, extrapolated to none. r²SCAN+rVV10 relaxed the slabs at a cutoff of 570 eV with a shifted 2×2 mesh, and their energies are single points with a shifted 3×3 mesh. rev-vdW-DF2 and vdW-DF2 each relaxed the lowest structure and its references again, with no search of its own (so a looser form may be lower in it) and with the slab scaled to its own lattice, at 510 eV (570 for vdW-DF2). The free adsorbate is in a box, at Γ with 0.01 eV of smearing, relaxed from a conformer that the learned potential OrbMol chose. The DFT code's cutoffs are the middle of a smooth edge, and its single points have its search for lower electronic states. The slab's runs have no spin.", "slab": "The slab was cut from the bulk crystal, with 7 atomic layers, and Ta outermost on both sides. The lowest 3 are held at the bulk's places. Its cell has 48 Ta, 48 N and 12 H, and one adsorbate on one side, which is 1.12 per nm².", "search": "The learned potential PET-MAD with D3 and another learned potential proposed poses from 240 starts and 48 further moves. DFT took a few steps in 14 trials, and went on to relax 4. The search was for the whole molecule, and didn't look for its reactions, whose products may lie much lower. A further search with PET-MAD, from 80 more starts, let the molecule's ligands slip on its metal, and DFT's trials include its best whole poses. Starts were put in contact, so a barrier may lie between the gas and a structure here.", "known_errors": "This sort of face wasn't checked against measurements. On others r²SCAN+rVV10 mostly bound small adsorbates too strongly, with mean errors of 23% for atoms, radicals and CO on bare metals, 31% for other molecules there and 41% on bare conducting compounds. Against the RPA on its own structures, on Cu, Ru, Mo and TiN, r²SCAN+rVV10 bound molecules more strongly by 0.42 eV on average (44%, in 38 cases), and atoms and radicals by 0.45 eV (12%, in 17). rev-vdW-DF2 did so by 21% and 13%. In 70 random cases, two searches that were at least as thorough as this one differed by over 0.05 eV in five (by up to 1.2 eV, or about 50%), and in a sixth only one of them found a minimum with the molecule whole. So a lower structure is missed in a few per cent or more. In 25 cases, 1.3 to 2 times the area moved the energy by 0.02 eV on average (1%), and 0.19 at most. On ten metallic faces two more held layers moved CO's and O's energies by 0.06 eV on average (2%), and by 0.13 at most.", "notes": ["θ-TaN has the structure of WC, and isn't the usual hexagonal phase, ε. Barrier films are mostly cubic or amorphous. The full, ordered layer is an idealised ending."], "adsorption_energy_eV": {"r²SCAN+rVV10": -0.98, "rev-vdW-DF2": -0.81, "vdW-DF2": -0.83}, "agreement": "The 3 functionals agree on the sign. They span 0.17 eV, or 17% of r²SCAN+rVV10's value.", "log10_of_the_desorption_rate_per_s": {"about": "Only an estimate, which takes the binding energy for the barrier. Its prefactor of 1e16 per second is assumed, and could be off by two or three powers of ten. Each 0.1 eV of error in the energy is about another, and r²SCAN+rVV10 mostly binds too strongly, so the true rate is probably higher, and may lie outside the range. A reaction may come first.", "150 °C": {"r²SCAN+rVV10": 4, "range_over_the_functionals": [4, 6]}, "300 °C": {"r²SCAN+rVV10": 7, "range_over_the_functionals": [7, 9]}}, "in_r²SCAN+rVV10": {"geometry": {"about": "A bond here is a distance within 0.4 Å of the sum of two covalent radii, or 0.3 Å with H.", "binding": "No atom of it is within bonding distance of the surface, and it has no ordinary hydrogen bond.", "pair_that_comes_nearest_to_a_bond_ang": {"adsorbate H to surface H": 2.02}, "height_of_its_lowest_C_over_the_outermost_N_ang": 3.13, "its_most_changed_bonds_free_and_adsorbed_ang": {"Hf–C": [[2.537, 2.489], [2.554, 2.517], [2.535, 2.559], [2.512, 2.508]], "Hf–N": [[2.042, 2.064], [2.036, 2.043], [2.047, 2.054]]}, "largest_move_in_the_slab_but_for_H_ang": {"N": 0.01}, "shortest_distance_to_its_periodic_images_ang": 3.36}, "parts_of_the_energy_eV": {"straining_the_slab": 0.03, "straining_the_adsorbate": 0.08, "between_its_periodic_images_without_the_slab": -0.09, "joining_the_two_in_those_shapes": -1.0}, "rVV10's_term_within_the_whole_eV": -0.84, "bader_charges_e": {"net_on_the_adsorbate's_atoms": 0.0}, "dipole_of_the_free_adsorbate_debye": 0.21, "work_function_clean_and_covered_eV": [2.97, 2.95], "other_relaxed_structures": [{"binding": "No atom of it is within bonding distance of the surface, and it has no ordinary hydrogen bond.", "energy_from_the_same_zero_eV": -0.92}], "structure": {"about": "In Å, from the slab's nearest atom, with z along the outward normal.", "cell_ang": [[10.15, 0.0, 0.0], [-5.075, 8.79, 0.0], [0.0, 0.0, 35.0]], "adsorbate": ["Hf 3.51 -0.21 3.28", "C 1.13 -0.96 3.55", "C 1.49 -1.41 2.26", "C 2.50 -2.39 2.41", "C 2.76 -2.54 3.79", "C 1.91 -1.66 4.50", "H 0.39 -0.20 3.78", "H 1.09 -1.08 1.32", "H 3.00 -2.91 1.60", "H 3.49 -3.21 4.24", "H 1.87 -1.54 5.57", "C 3.67 2.79 2.79", "N 2.83 1.61 2.59", "C 1.53 2.06 2.13", "H 3.90 3.29 1.84", "H 3.17 3.53 3.44", "H 4.62 2.53 3.28", "H 0.90 1.22 1.83", "H 1.00 2.63 2.91", "H 1.63 2.72 1.25", "C 5.92 -2.14 2.39", "N 5.31 -0.83 2.51", "C 6.32 0.19 2.28", "H 5.19 -2.94 2.52", "H 6.40 -2.28 1.41", "H 6.71 -2.29 3.15", "H 6.81 0.05 1.30", "H 5.88 1.19 2.27", "H 7.10 0.17 3.05", "C 5.36 -0.12 5.79", "N 4.24 0.44 5.07", "C 3.45 1.30 5.93", "H 5.04 -0.74 6.64", "H 5.96 -0.75 5.13", "H 6.01 0.67 6.19", "H 2.61 1.73 5.38", "H 4.05 2.13 6.33", "H 3.04 0.75 6.80"], "nearest_atoms_of_the_slab": ["H 0.00 0.00 0.00", "H 5.12 -2.99 0.00", "H 0.02 2.87 0.00", "H 7.73 -1.53 0.01", "H 7.69 1.44 0.00", "H 2.69 -1.48 -0.01", "H 2.68 1.36 0.01", "H 5.08 -0.10 0.00", "H 5.15 2.85 0.00", "H 2.62 4.36 0.01", "H 2.58 -4.50 0.01", "H 0.07 -3.01 0.01", "N 0.06 -0.06 -1.01", "N 0.05 2.86 -1.01", "N 2.61 1.39 -1.00", "N 7.68 1.40 -1.01", "N 2.61 -1.53 -1.01", "N 5.13 -3.00 -1.01", "N 7.68 -1.53 -1.00", "N 5.13 -0.07 -1.01", "N 2.60 4.33 -1.00", "N 2.60 -4.46 -1.00", "N 5.14 2.86 -1.01", "N 0.06 -3.00 -1.00", "Ta 1.75 2.86 -2.23", "Ta 6.83 -0.07 -2.23", "Ta 6.83 -3.00 -2.24", "Ta 1.75 -0.07 -2.24"]}}, "as_the_other_functionals_relaxed_it": {"rev-vdW-DF2": {"lattice_longer_by_percent": 0.3, "distance_from_its_H_to_H_ang": 2.04}, "vdW-DF2": {"lattice_longer_by_percent": 2.7, "distance_from_its_H_to_H_ang": 2.1}}, "orbital_levels_from_the_vacuum_eV": {"about": "An empty level within 1.2 eV of the vacuum is left out.", "r²SCAN+rVV10": {"free_adsorbate": {"highest_filled": -4.55}}}, "runs_below": "They are those on the slab with its adsorbate, and any that ran out of memory. The references' had like inputs, and are left out with their warnings. The first steps were stopped after six on purpose, which the DFT code can call a failure.", "run_times": ["run in the DFT code that needed more memory, 2 runs: 83 to 1,503 s each on 8 vCPUs (AMD EPYC).", "relaxations with a learned potential, and not DFT (146 atoms): 50 s on one shared H100.", "search for poses with the learned potential PET-MAD-S 1.6.0 and D3, 2 runs (146 atoms): 1,656 to 2,325 s each on 16 vCPUs (AMD EPYC, Intel Xeon).", "r²SCAN+rVV10 first steps from several poses in the DFT code, 4 runs (146 atoms): 1,053 to 2,309 s each on 8 vCPUs (Intel Xeon).", "r²SCAN+rVV10 relaxation, 5 runs (146 atoms): 538 to 1,629 s each on 8 vCPUs (AMD EPYC, Intel Xeon).", "r²SCAN+rVV10 single point, 3 runs (146 atoms): 409 to 1,240 s each on 16 vCPUs (AMD EPYC, Intel Xeon).", "rev-vdW-DF2 relaxation (146 atoms): 948 s on 8 vCPUs (AMD EPYC).", "rev-vdW-DF2 single point (146 atoms): 126 s on 16 vCPUs (Intel Xeon).", "vdW-DF2 relaxation (146 atoms): 686 s on 8 vCPUs (AMD EPYC).", "vdW-DF2 single point (146 atoms): 196 s on 16 vCPUs (Intel Xeon)."]}